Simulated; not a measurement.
{"formula": "Ti5Rh4Pt", "space_group": "P4/mmm", "property": "orbital make-up of the electronic states", "method": {"name": "r²SCAN, with Löwdin's projections of the states", "program": "our DFT code", "known_error": "In our tests on 61 crystals, our DFT code and VASP agreed within 0.05 eV on a centre and 1 point on a share nine times in ten, but another choice of orbitals often changes a share by 10 to 60% of itself, and typically moves a centre by 0.1 eV, or by 0.3 for an early metal's d and 0.7 for a metal's p."}, "notes": ["Our DFT code projects the states on free atoms' orbitals, made orthogonal by Löwdin's method, and our own script averages over energy, so counts and shares are approximate.", "A shell's centre is the mean energy of the middle 80% of its filled states, over all its element's atoms, and its marks are the means around their 10% and 90% points. Its count includes its share of the bonds, so a formally empty shell has one too.", "Energies are from the Fermi level, and states are counted down to −12 eV, or −17 for Ti 3d. A shell may have gaps between its marks, so its centre is a mean and needn't be a level. Weight in a distant band can pull a mark far out, and the centre too.", "Densities of states are of both spins, and are converged to about 5%, except beside narrow peaks and in dips. Those at the Fermi level are averaged over about 0.1 eV, so beside a steep edge they take in its tail.", "The rest of the states lies in shells that aren't named, such as most elements' outer s, or in no orbital, as between the atoms. Most metals' empty p shells aren't projected on, so their neighbours' counts and shares take in part of that weight.", "These states are calculated without spin–orbit coupling, which would split Pt 5d.", "The remaining notes are on the crystal's structure and ground state.", "r²SCAN can give a metal moments that are too large, or that the real one lacks, and can choose the wrong order."], "caution": "The crystal's structure or ground state is in some doubt; see the notes after the results.", "values": {"filled_shells": {"Ti 3d": {"electrons_per_atom": 2.8, "centre_eV": -2.46, "lower_mark_eV": -4.9, "upper_mark_eV": -0.3}, "Rh 4d": {"electrons_per_atom": 8.3, "centre_eV": -3.41, "lower_mark_eV": -4.9, "upper_mark_eV": -1.8}, "Pt 5d": {"electrons_per_atom": 8.9, "centre_eV": -4.17, "lower_mark_eV": -5.6, "upper_mark_eV": -2.4}}, "states_at_the_fermi_level_per_eV_per_atom": 0.79, "mean_states_per_eV_per_atom_in_ranges_from_the_fermi_level": {"−1.5 to 0 eV": 0.61, "−0.3 to 0 eV": 0.79, "0 to 0.3 eV": 0.94, "0 to 1.5 eV": 1.32}, "shares_at_the_fermi_level_percent": {"Ti 3d": 66, "Rh 4d": 18, "Pt 5d": 4, "the rest": 11}, "states_at_the_fermi_level_per_eV_per_atom_of_its_element": {"Ti 3d": 1.05, "Rh 4d": 0.36, "Pt 5d": 0.33}}, "structure": {"cell": {"a": 2.919, "c": 17.508}, "sites": [["Ti", "1a", 0, 0, 0], ["Ti", "2g", 0, 0, 0.1966], ["Ti", "2g", 0, 0, 0.3928], ["Rh", "2h", 0.5, 0.5, 0.1035], ["Rh", "2h", 0.5, 0.5, 0.2897], ["Pt", "1d", 0.5, 0.5, 0.5]], "relaxed_in": "r²SCAN", "starting_structure": "a calculated one from the Alexandria database"}, "ground_state": {"method": "r²SCAN", "program": "our DFT code", "energy_above_hull_meV_per_atom": 30, "magnetic_order": "antiferromagnetic", "kind_of_order_is_decided_in_this_method": false}, "notes_on_the_results": {"notes": ["Within 1.5 eV of the Fermi level the density of states, per eV and atom and averaged over about 0.1 eV, is highest (1.63) at the upper end of that range. Within 1.5 eV of the Fermi level it is lowest (0.48) at −1.00 eV.", "The remaining notes are on the crystal's structure and ground state.", "The magnetic order is undecided, since the lowest states are too close to rank with confidence."]}, "run_times": {"this_property": ["Our DFT code, r²SCAN single point with density of states (20 atoms, 432 k-points, 1,452-point k-mesh for the density of states, spin-polarised): 80 s on 16 vCPUs (AMD EPYC)."]}}